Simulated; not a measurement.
{"formula": "V2O5", "space_group": "Pmmn", "property": "relaxed structure and formation energy", "method": {"name": "r²SCAN+rVV10", "program": "dft", "known_error": "On layered crystals in our tests, it missed measured formation enthalpies by 0.08 eV per atom and volumes by 1.9% on average. Its competing phases and elements may have used one too. Put on one zero, their energies agreed within 0.13 meV per atom in nine of ten, but about one magnetic run in fifty ended in another state."}, "notes": ["A learned potential took the relaxation's first steps, and DFT finished it. No distortion of lower symmetry was looked for, except any that an order of spins or orbitals brings, so the crystal may be unstable against one.", "The hull is built from a list of measured and predicted phases of these elements, in the same method. Most of those were relaxed by a learned potential and then loosely by DFT, which in a few left the potential's cell as it was.", "In our tests the cohesive energies of 22 transition metals missed by 0.4 eV per atom on average, and a compound carries its elements' errors in proportion.", "A label such as O1 counts that element's sites, in the structure's order.", "The formation energy is relative to bcc V and O₂ molecules.", "A real form can lie above another if it is made at high pressure or temperature. DFT can also misrank two forms, as r²SCAN puts rutile above anatase, and hcp Co above bcc.", "In our tests on thirteen oxides of pentavalent V, the gap in r²SCAN was from 13% narrower than the measured one to 30% wider, and more often wider."], "caution": "Some of these results are doubtful; see the notes after them.", "structure": {"origin_choice": 2, "cell": {"a": 3.535, "b": 11.564, "c": 4.222}, "sites": [["V", "4e", 0.25, 0.1018, 0.1118], ["O", "2a", 0.25, 0.25, 1.0064], ["O", "4e", 0.25, 0.1032, 0.4852], ["O", "4e", 0.25, 0.5687, 0.9962]], "relaxed_in": "r²SCAN+rVV10", "before_relaxation": {"source": "a measured one from the Crystallography Open Database", "space_group": "Pmmn", "origin_choice": 2, "cell": {"a": 3.564, "b": 11.512, "c": 4.368}, "sites": [["V", "4e", 0.25, 0.1012, 0.1083], ["O", "2a", 0.25, 0.25, 0.999], ["O", "4e", 0.25, 0.1043, 0.469], ["O", "4e", 0.25, 0.5689, 0.997]]}}, "values": {"formation_energy_eV_per_atom": -2.493, "energy_above_hull_meV_per_atom": 13, "cohesive_energy_eV_per_atom": 5.94, "band_gap_eV": 2.05, "gap_is_direct": false, "least_direct_gap_eV": 2.37, "density_g_per_cm3": 3.5, "volume_Å3_per_atom": 12.33, "magnetic_order": "none", "dimensions_of_bonding": 3, "is_polar": false, "nearest_neighbours_Å": {"V–O": 1.58}, "neighbours": {"V": "5 O (1 at 1.58 and 4 at 1.77 to 2.03 Å) [distorted VO₅ square pyramid; 1 more O at 2.65 Å]", "O1": "2 V at 1.77 Å (151° apart)", "O2": "1 V at 1.58 Å", "O3": "3 V (2 at 1.87 and 1 at 2.03 Å)"}, "shortest_distances_of_other_pairs_Å": {"V–V": 3.09}, "lowest_mixture_of_other_formulas": [{"formula": "V3O7", "space_group": "I4/mmm", "share_of_atoms": 0.952, "formation_energy_eV_per_atom": -2.563, "structure_is_from": "the Materials Project"}, {"formula": "O2", "space_group": "C2/m", "share_of_atoms": 0.048, "formation_energy_eV_per_atom": -0.068, "structure_is_from": "the Materials Project"}], "energy_above_that_mixture_meV_per_atom": -49}, "measured": ["Measured at 292 K: a = 3.564 Å, b = 11.512 Å and c = 4.368 Å (Enjalbert and Galy, Acta Crystallographica C, 1986; COD 2020756). The relaxed volume is 3.7% smaller. In the measured cell, the relaxed fractional coordinates put every atom within 0.08 Å of its measured place.", "The measured enthalpy of formation is −2.295 eV per atom, at room temperature, taken here to be of the form with space group Pmmn (quoted by Friedrich et al., arXiv:1811.08952, 2018).", "The measured optical gap is 2.35 eV, at an unstated temperature, from Tauc plots of absorption spectra, on a single crystal, taken here to be of the form with space group Pmmn (quoted by Gorelov et al., arXiv:2204.13580, 2022).", "The measured melting point is 951 K, by drop calorimetry (Ferrante and Mrazek, Bureau of Mines Report of Investigations 9039, 1986).", "The measured heat capacity is 18.23 J/(K·mol of atoms), at 298 K, by drop calorimetry (Cook, Journal of the American Chemical Society, 1947).", "The measured standard entropy is 18.71 J/(K·mol of atoms), at 298 K (quoted by the CRC Handbook of Chemistry and Physics, 2000).", "The measured highest Raman-active phonon that isn't an LO mode is 994 cm⁻¹, by Raman spectroscopy, on a powder (Ruan et al., Nature Communications, 2022).", "The measured quadrupole coupling of its V atoms is 0.805 MHz, for ⁵¹V, by nuclear magnetic resonance, on a single crystal (quoted by Bräuniger, Molecules, 2024).", "The measured isotropic chemical shift of its V atoms is −615 ppm, relative to liquid VOCl₃, at room temperature, by magic-angle-spinning NMR, on a powder (Hands et al., Nature Communications, 2026).", "The measured asymmetry of the field gradient of its V atoms is 0.04, by nuclear magnetic resonance, on a single crystal (quoted by Bräuniger, Molecules, 2024).", "The measured heat of fusion is 9.38 kJ per mole of atoms, at 951 K, by drop calorimetry, on a powder (Ferrante and Mrazek, Bureau of Mines Report of Investigations 9039, 1986).", "A measured enthalpy of formation is usually for about 298 K, and from the elements in their standard states. It includes zero-point motion and the heat that the compound and its elements take up from 0 K, which a calculated formation energy leaves out.", "Measured: band gap 2.2 eV.", "Measured: band gap 2.4 eV.", "Measured: cohesive energy 5.629 eV per atom (orthorhombic, atomization energy at 0 K).", "Measured: cohesive energy 5.6292 eV per atom (0 K).", "Measured: cohesive energy 5.56 eV per atom.", "Measured: density 3.357 g/cm³.", "Measured: density 3.32 g/cm³ (293 K).", "Measured: density 3.36 g/cm³ (293 K).", "Measured: formation enthalpy -1558 kJ/mol (orthorhombic, 298 K).", "Measured: formation enthalpy -373 kcal/mol (298 K).", "Measured: formation enthalpy -1600 kJ/mol (298 K).", "Measured: smallest direct gap 2.3 eV (powder, diffuse reflectance).", "Measured: volume 12.80 Å³/atom (292 K, diffraction).", "Measured: volume 12.91 Å³/atom (diffraction)."], "notes_on_the_results": {"notes": ["Through its 5 O, V shares edges with 2 V, and corners with 3 V (V–O–V 143 to 151°).", "The strongest bonds, judged by their lengths, form layers, but the longer bonds between those add up to enough for the network to count as three-dimensional. They wouldn't if all were about 0.1 Å longer, so calling it three-dimensional says little about how firmly the layers hold.", "The crystal lies 13 meV per atom above another structure of this formula, one from our own calculations in space group P4/n. That structure has a formation energy of −2.507 eV per atom and 12.1 Å³ per atom, and is listed with 14 atoms in its primitive cell. On its own mesh of k-points, that structure's gap is 1.6 eV in r²SCAN+rVV10.", "The relaxed crystal is itself among the listed phases, one from the Materials Project, and the Materials Project or the COD lists a sample in its space group.", "No moments survive from a start with parallel spins.", "The band gap is indirect, from a point near k = (0.47, 0, 0.5) to Γ. The least direct gap lies at the zone-boundary point k = (0, 0, 0.5). Here k is in the reciprocal axes of the conventional cell."]}, "run_times": {"relaxation_and_ground_state": ["r²SCAN+rVV10 single point (14 atoms, 60 k-points, spin-polarised): 15 s on 4 vCPUs (Intel Xeon).", "r²SCAN+rVV10 relaxation, 2 runs (14 atoms): 7 s (224 k-points, 2 steps) and 9 s (60 k-points, 10 steps) on 16 vCPUs (AMD EPYC).", "r²SCAN+rVV10 relaxation (14 atoms, 48 k-points, 2 steps): 8 s on 4 vCPUs (Intel Xeon).", "r²SCAN+rVV10 single point with band energies (14 atoms, 48 k-points, bands at 97 k-points): 4 s on 16 vCPUs (AMD EPYC).", "r²SCAN+rVV10 single point with band energies, 2 runs (14 atoms, 48 k-points): 9 s (bands at 8 k-points) and 10 s (bands at 31 k-points) on 4 vCPUs.", "Together these used 8.1 vCPU-minutes."]}}